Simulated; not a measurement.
{"formula": "Al4CO4", "space_group": "Cmc2_1", "property": "point defect", "of": {"defect": "Al on C's site"}, "method": {"name": "HSE06 supercell at one k-point, with the atoms held where r²SCAN left them after a search in PBEsol, and corrected for its size", "program": "VASP 6.6.1, with our DFT code for the band gap and the permittivities, and pydefect 0.10.1 for the correction", "known_error": "This sort of defect wasn't checked systematically, but donors' levels deeper than 0.1 eV were 0.3 eV from measured ones on average, and anion vacancies' 0.5 eV."}, "notes": ["Charges from +3 to −1 were calculated, in a supercell of 72 atoms whose images lie 10.3 Å apart. There, at one mean-value k-point, away from Γ, VASP relaxed 14 defect structures with PBEsol, and then, with r²SCAN, the best at each charge that the defect held. A relaxation stops, often at its first step in the second functional, once it is predicted to gain under 4 meV more in the first or 8 meV in the second, and that gain is counted. One that runs out of steps may have up to 50 meV left. The size correction (after Kumagai and Oba) uses a static permittivity of 5.7 to 6.3 by axis.", "The remaining notes are on the crystal's structure and ground state.", "The gap in r²SCAN is typically 20 to 30% too narrow, by our tests."], "caution": "Some of these results are doubtful; see the notes after them.", "structure": {"cell": {"a": 5.738, "b": 8.539, "c": 9.095}, "sites": [["Al", "4a", 0, 0.0619, 0], ["Al", "4a", 0, 0.3986, 0.0804], ["Al", "8b", 0.2288, 0.3359, 0.7904], ["C", "4a", 0, 0.1952, 0.1747], ["O", "4a", 0, 0.1952, 0.8448], ["O", "4a", 0, 0.4418, 0.7008], ["O", "8b", 0.2449, 0.0652, 0.4661]], "relaxed_in": "r²SCAN", "starting_structure": "a measured one from the Crystallography Open Database"}, "values": {"host_band_gap_eV": 5.18, "stable_charges": [3, 1, -1], "further_charges_may_be_stable": true, "transition_levels": [{"charges": "+3/+1", "above_valence_band_eV": 2.26, "below_conduction_band_eV": 2.93}, {"charges": "+1/-1", "above_valence_band_eV": 3.47, "below_conduction_band_eV": 1.72}]}, "ground_state": {"method": "r²SCAN", "program": "our DFT code", "energy_above_hull_meV_per_atom": 0, "magnetic_order": "none"}, "notes_on_the_results": {"notes": ["VASP then ran HSE06 on five of the defect's structures and on the perfect cell, with the atoms held. Those are the states that were stable in r²SCAN or might become so, and the hybrid hasn't tested any other charge. The valence-band top is the perfect cell's highest level, moved by r²SCAN's step from its k-point to the true top, and the gap of 5.2 eV is HSE06's by our DFT code.", "As the Fermi level rises through the gap, the defect's charge goes from +3 to +1, then −1. (+3/+1) lies 2.26 eV above the valence-band top and 2.93 eV below the conduction-band bottom. It takes more than one electron at once (negative U), and there the charge +2 lies 0.27 eV higher. (+1/−1) lies 3.47 eV above the valence-band top and 1.72 eV below the conduction-band bottom. It takes more than one electron at once (negative U), and there the charge 0 lies 0.22 eV higher.", "Counting from the valence-band top, the study from r²SCAN's energies, in the same gap, has (+3/+1) at 2.27 eV; (+1/−1) at 3.51 eV.", "At a charge of −1, it has 4 Al at 2.26 to 2.43 Å, where C had 4 Al at 1.90 to 1.96 Å, and lies 0.6 Å off the site, and one O atom has moved 0.8 Å away from the defect's site. At a charge of +1, it has 1 O at 1.84 Å, where C had 4 Al at 1.90 to 1.96 Å, and lies 1.0 Å off the site, and one Al atom has moved 1.6 Å off its site. At a charge of +3, it has 3 O at 1.89 to 2.30 Å, where C had 4 Al at 1.90 to 1.96 Å, and lies 2.4 Å off the site, and one Al atom has moved 1.4 Å away from the defect's site.", "No charge more positive than +3 was calculated, though it may reach one, so a level may be missing. At a charge of +3 it has moved so far that it is really an interstitial beside a vacancy. Only the nearest neighbours are listed, so longer bonds may be left out.", "HSE06 often makes so wide a gap too narrow, by a few tenths of an eV or, in the widest, by over 2 eV, so levels may lie further from one edge or both than is given, and one just inside the true gap may be missed."]}, "run_times": {"this_property": ["Our DFT code, r²SCAN single point (18 atoms, 48 k-points): 21 s on 4 vCPUs (Intel Xeon).", "Our DFT code, HSE06 single point with band energies (18 atoms, 32 k-points, bands at 2 k-points): 55 s on 16 vCPUs (Intel Xeon).", "Our DFT code, r²SCAN single point with band energies (18 atoms, 108 k-points, bands at 4 k-points): 9 s on 4 vCPUs (AMD EPYC).", "Our DFT code, r²SCAN DFPT Γ-point phonons, permittivity and Born charges with their ground state (18 atoms, 48 k-points, further k-points of its own for the field's response): 18 s on 16 vCPUs (AMD EPYC).", "pydefect, finite-size charge corrections, 19 runs: 2 to 3 s each on 4 vCPUs, summing to 48 s.", "Its runs, timed or not, include those on the perfect crystal, and the semilocal search for the defect's structures."]}}